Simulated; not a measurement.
{"formula": "Ce4SnSe3", "space_group": "I4/mmm", "property": "orbital make-up of the electronic states", "method": {"name": "r²SCAN+rVV10, with Löwdin's projections of the states", "program": "our DFT code", "known_error": "In our tests on 61 crystals, our DFT code and VASP agreed within 0.05 eV on a centre and 1 point on a share nine times in ten, but another choice of orbitals often changes a share by 10 to 60% of itself, and typically moves a centre by 0.1 eV, or by 0.3 for an early metal's d and 0.7 for a metal's p."}, "notes": ["Our DFT code projects the states on free atoms' orbitals, made orthogonal by Löwdin's method, and our own script averages over energy, so counts and shares are approximate.", "A shell's centre is the mean energy of the middle 80% of its filled states, over all its element's atoms, and its marks are the means around their 10% and 90% points. Its count includes its share of the bonds, so a formally empty shell has one too.", "Energies are from the Fermi level, and states are counted down to −12 eV, or −17 for Ce 5d, Sn 5s, Sn 5p and Se 4p. A shell may have gaps between its marks, so its centre is a mean and needn't be a level. Weight in a distant band can pull a mark far out, and the centre too.", "Densities of states are of both spins, and are converged to about 5%, except beside narrow peaks and in dips. Those at the Fermi level are averaged over about 0.1 eV, so beside a steep edge they take in its tail.", "The rest of the states lies in shells that aren't named, such as most elements' outer s, or in no orbital, as between the atoms. Most metals' empty p shells aren't projected on, so their neighbours' counts and shares take in part of that weight.", "The d shell of Ce is wide enough to take in part of the neighbours' states, so its weight in the filled states and at the Fermi level can be too high.", "These states are calculated without spin–orbit coupling, which would split Ce 4f, Se 4p and Sn 5p.", "The remaining notes are on the crystal's structure and ground state.", "r²SCAN leaves the 4f electron of trivalent Ce at the Fermi level, which can make an insulator a metal. A partly filled 4f shell has several states in r²SCAN, and a calculation can end in one that is up to 0.1 eV per atom above the lowest.", "r²SCAN+rVV10 can give a metal moments that are too large, or that the real one lacks, and can choose the wrong order."], "caution": "The crystal's structure or ground state is in some doubt; see the notes after the results.", "structure": {"cell": {"a": 6.145, "c": 12.28}, "sites": [["Ce", "4c", 0, 0.5, 0], ["Ce", "4e", 0, 0, 0.2548], ["Sn", "2a", 0, 0, 0], ["Se", "2b", 0, 0, 0.5], ["Se", "4d", 0, 0.5, 0.25]], "relaxed_in": "r²SCAN+rVV10", "starting_structure": "a calculated one from the Open Quantum Materials Database"}, "values": {"filled_shells": {"Ce 5d": {"electrons_per_atom": 2.0, "centre_eV": null, "lower_mark_eV": null, "upper_mark_eV": -0.5}, "Ce 4f": {"electrons_per_atom": 1.2, "centre_eV": -0.55, "lower_mark_eV": -1.7, "upper_mark_eV": -0.3}, "Sn 5s": {"electrons_per_atom": 1.3, "centre_eV": -7.14, "lower_mark_eV": -7.5, "upper_mark_eV": -6.0}, "Sn 5p": {"electrons_per_atom": 2.9, "centre_eV": -1.64, "lower_mark_eV": -2.7, "upper_mark_eV": -0.9}, "Se 4p": {"electrons_per_atom": 4.5, "centre_eV": -4.24, "lower_mark_eV": -5.0, "upper_mark_eV": -3.7}}, "states_at_the_fermi_level_per_eV_per_atom": 0.57, "mean_states_per_eV_per_atom_in_ranges_from_the_fermi_level": {"−1.5 to 0 eV": 0.69, "−0.3 to 0 eV": 0.49, "0 to 0.3 eV": 0.99, "0 to 1.5 eV": 3.39}, "shares_at_the_fermi_level_percent": {"Ce 5d": 49, "Ce 4f": 41, "Sn 5p": 3, "Se 4p": 2, "the rest": 3}, "states_at_the_fermi_level_per_eV_per_atom_of_its_element": {"Ce 5d": 0.56, "Ce 4f": 0.47, "Sn 5s": 0.003, "Sn 5p": 0.16, "Se 4p": 0.034}}, "ground_state": {"method": "r²SCAN+rVV10", "program": "our DFT code", "energy_above_hull_meV_per_atom": 0, "magnetic_order": "antiferromagnetic", "kind_of_order_is_decided_in_this_method": false}, "notes_on_the_results": {"notes": ["Part of Ce 5d lies far down, among the s bands, which pull its lower mark down to −8.3 eV, and can pull its centre too, which comes out at −3.02 eV, so neither is given as a value.", "Within 1.5 eV of the Fermi level the density of states, per eV and atom and averaged over about 0.1 eV, is highest (8.07) at +1.40 eV. Within 1.5 eV of the Fermi level it is lowest (0.16) at −0.95 eV.", "The remaining notes are on the crystal's structure and ground state.", "The magnetic order is undecided, since the lowest states are too close to rank with confidence.", "Spin–orbit coupling takes the ground state's density of states at the Fermi level from 0.57 to 0.25 per eV per atom. So large a change may come from a sharp peak, and is then unreliable."]}, "run_times": {"this_property": ["Our DFT code, r²SCAN+rVV10 single point with density of states (16 atoms, 108 k-points, 726-point k-mesh for the density of states, spin-polarised): 3.7 min on 16 vCPUs (Intel Xeon)."]}}